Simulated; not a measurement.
{"formula": "IrWO6", "space_group": "P2_1/c", "property": "Bader charges", "method": {"name": "r²SCAN, with Bader's analysis of the density", "program": "our DFT code", "known_error": "In our tests on over 100 crystals, our DFT code's and VASP's mean charges of an element differed by 0.01 e in the median, and by about 0.3 e at most, in perchlorates, where our DFT code's match a calculation with all the electrons."}, "notes": ["A Bader charge is not an oxidation state: in a salt it's usually smaller, and in an alloy it also counts how the atoms share the space.", "Our own script averages the atoms' charges, and gives any maximum of the density on a bond between two like atoms of a non-metal or metalloid to those atoms.", "Electrons between the atoms, as in an electride, count as an atom's unless the density has a maximum there.", "The values leave out spin–orbit coupling.", "The remaining notes are on the crystal's structure and ground state.", "Without a U, r²SCAN can turn an insulating oxide or halide with moments into a metal.", "The magnetic orders were compared without spin–orbit coupling, which is strong on Ir, and can change which is lowest.", "r²SCAN can give a metal moments that are too large, or that the real one lacks, and can choose the wrong order."], "structure": {"cell": {"a": 5.217, "b": 5.268, "c": 9.097, "beta": 125}, "sites": [["Ir", "2a", 0, 0, 0], ["W", "2d", 0.5, 0, 0.5], ["O", "4e", 0.1821, 0.2118, 0.4724], ["O", "4e", 0.3046, 0.0077, 0.2494], ["O", "4e", 0.2613, 0.7106, 0.4722]], "relaxed_in": "r²SCAN", "starting_structure": "a calculated one from the Alexandria database"}, "values": {"mean_charges_e": {"Ir": 2.48, "W": 3.16, "O": -0.94}, "mean_basin_volumes_Å3": {"Ir": 10.3, "W": 8.7, "O": 13.7}}, "ground_state": {"method": "r²SCAN", "program": "our DFT code", "energy_above_hull_meV_per_atom": 113, "magnetic_order": "antiferromagnetic"}, "notes_on_the_results": {"notes": ["The remaining notes are on the crystal's structure and ground state.", "Spin–orbit coupling takes the ground state's density of states at the Fermi level from 0.15 to 0.20 per eV per atom."]}, "run_times": {"this_property": ["Our DFT code, r²SCAN single point with Bader charges (16 atoms, 420 k-points, spin-polarised): 64 s on 16 vCPUs (AMD EPYC)."]}}